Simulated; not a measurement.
{"formula": "Ti4Zn5Al2", "space_group": "P2/m", "property": "Bader charges", "method": {"name": "r²SCAN, with Bader's analysis of the density", "program": "our DFT code", "known_error": "In our tests on over 100 crystals, our DFT code's and VASP's mean charges of an element differed by 0.01 e in the median, and by about 0.3 e at most, in perchlorates, where our DFT code's match a calculation with all the electrons."}, "notes": ["Sites are numbered by element in the order of the structure's list, and are given only where an element's atoms differ by 0.05 e or more.", "A Bader charge is not an oxidation state: in a salt it's usually smaller, and in an alloy it also counts how the atoms share the space.", "Our own script averages the atoms' charges, and gives any maximum of the density on a bond between two like atoms of a non-metal or metalloid to those atoms.", "Electrons between the atoms, as in an electride, count as an atom's unless the density has a maximum there.", "The remaining notes are on the crystal's structure and ground state.", "r²SCAN can give a metal moments that are too large, or that the real one lacks, and can choose the wrong order."], "caution": "The crystal's structure or ground state is in some doubt; see the notes after the results.", "values": {"mean_charges_e": {"Ti": 0.99, "Zn": -0.68, "Al": -0.27}, "charges_of_unlike_sites_e": {"Zn1": -0.45, "Zn2": -0.7, "Zn3": -0.78}, "mean_basin_volumes_Å3": {"Ti": 12.4, "Zn": 17.9, "Al": 16.4}}, "structure": {"cell": {"a": 6.746, "b": 2.858, "c": 8.937, "beta": 93.72}, "sites": [["Ti", "2m", 0.1977, 0, 0.5514], ["Ti", "2m", 0.3541, 0, 0.0979], ["Zn", "1b", 0, 0.5, 0], ["Zn", "2n", 0.0746, 0.5, 0.2855], ["Zn", "2n", 0.2932, 0.5, 0.8301], ["Al", "2n", 0.4463, 0.5, 0.3614]], "relaxed_in": "r²SCAN", "starting_structure": "a calculated one from the Alexandria database"}, "ground_state": {"method": "r²SCAN", "program": "our DFT code", "energy_above_hull_meV_per_atom": 107, "magnetic_order": "antiferromagnetic", "kind_of_order_is_decided_in_this_method": false}, "notes_on_the_results": {"notes": ["The remaining notes are on the crystal's structure and ground state.", "The magnetic order is undecided, since the lowest states are too close to rank with confidence."]}, "run_times": {"this_property": ["Our DFT code, r²SCAN single point with Bader charges (22 atoms, 288 k-points, spin-polarised): 59 s on 16 vCPUs (AMD EPYC)."]}}